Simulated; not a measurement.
{"formula": "Tl2VSe2F", "space_group": "P2_1/m", "property": "Bader charges", "method": {"name": "r²SCAN, with Bader's analysis of the density", "program": "our DFT code", "known_error": "In our tests on over 100 crystals, our DFT code's and VASP's mean charges of an element differed by 0.01 e in the median, and by about 0.3 e at most, in perchlorates, where our DFT code's match a calculation with all the electrons."}, "notes": ["Sites are numbered by element in the order of the structure's list, and are given only where an element's atoms differ by 0.05 e or more.", "A Bader charge is not an oxidation state: in a salt it's usually smaller, and in an alloy it also counts how the atoms share the space.", "Our own script averages the atoms' charges, and gives any maximum of the density on a bond between two like atoms of a non-metal or metalloid to those atoms.", "The values leave out spin–orbit coupling.", "The remaining notes are on the crystal's structure and ground state.", "r²SCAN can choose the wrong magnetic order, or give one to a crystal that really has none."], "caution": "The crystal's structure or ground state is in some doubt; see the notes after the results.", "structure": {"cell": {"a": 6.348, "b": 3.846, "c": 11.4, "beta": 96.71}, "sites": [["Tl", "2e", 0.084, 0.25, 0.3122], ["Tl", "2e", 0.3501, 0.25, 0.6212], ["V", "2e", 0.7172, 0.25, 0.998], ["Se", "2e", 0.0638, 0.25, 0.8904], ["Se", "2e", 0.4442, 0.25, 0.1389], ["F", "2e", 0.6873, 0.25, 0.5402]], "relaxed_in": "r²SCAN", "starting_structure": "a calculated one, made by putting other elements into a structure from the Materials Project or the Crystallography Open Database and relaxing it with the learned potential PET-OMat"}, "values": {"mean_charges_e": {"Tl": 0.68, "V": 1.38, "Se": -0.96, "F": -0.81}, "charges_of_unlike_sites_e": {"Tl1": 0.63, "Tl2": 0.73, "Se1": -0.93, "Se2": -0.99}, "mean_basin_volumes_Å3": {"Tl": 28.2, "V": 11.1, "Se": 28.0, "F": 14.9}}, "ground_state": {"method": "r²SCAN", "program": "our DFT code", "energy_above_hull_meV_per_atom": 110, "magnetic_order": "ferromagnetic", "kind_of_order_is_decided_in_this_method": false}, "notes_on_the_results": {"notes": ["The remaining notes are on the crystal's structure and ground state.", "The crystal's relaxation began in space group P-3m1 with 6 atoms in the primitive cell, and didn't keep that symmetry.", "The magnetic order is undecided, since an order that lay near or below parallel spins in rougher runs has no final run on this structure.", "Without a U, the gap in r²SCAN of a compound with moments on an open d shell can be several times too narrow."]}, "run_times": {"this_property": ["Our DFT code, r²SCAN single point with Bader charges (24 atoms, 72 k-points, spin-polarised): 38 s on 16 vCPUs (AMD EPYC)."]}}